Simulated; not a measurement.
{"formula": "CH8N3O4PS", "space_group": "C2/c", "property": "refractive index and optical absorption", "method": {"name": "r²SCAN+rVV10 by independent particles, moved to HSE06's gap, without excitons, local fields, phonons or spin–orbit coupling", "program": "dft", "known_error": "In our tests on three crystals of molecules or rare-gas atoms the refractive index was 6 to 9% too high, partly because their relaxed cells are denser than the measured ones."}, "notes": ["The onsets rest on HSE06's gap, which is too narrow in such crystals, and leave out excitons, which lower a real edge and so take back much of that error, or reverse it. In our two tests, that gap lay 0.3 and 0.4 eV above the measured edge of absorption.", "Coordinates of k are in the reciprocal axes of the conventional cell.", "The remaining notes are on the crystal's structure and ground state.", "In a crystal of molecules, the gap in r²SCAN+rVV10 was typically 35 to 45% narrower than by G₀W₀ in our tests."], "structure": {"cell": {"a": 19.46, "b": 8.881, "c": 8.237, "beta": 106.86}, "sites": [["C", "8f", 0.2337, 0.0735, 0.0847], ["H", "8f", 0.0576, 0.5105, 0.6143], ["H", "8f", 0.067, 0.2858, 0.2762], ["H", "8f", 0.0792, 0.1078, 0.827], ["H", "8f", 0.0777, 0.0079, 1.008], ["H", "8f", 0.114, 0.1817, 0.0259], ["H", "8f", 0.1592, 0.4561, 0.8296], ["H", "8f", 0.1767, 0.0608, 0.3829], ["H", "8f", 0.2027, 0.4315, 0.505], ["P", "8f", 0.0421, 0.2765, 0.522], ["O", "8f", 0.0337, 0.3215, 0.0802], ["O", "8f", 0.0481, 0.131, 0.6188], ["O", "8f", 0.075, 0.4056, 0.6529], ["O", "8f", 0.0907, 0.2629, 0.3991], ["N", "8f", 0.1067, 0.0833, 0.9548], ["N", "8f", 0.1748, 0.0247, 0.9651], ["N", "8f", 0.2049, 0.4905, 0.9164], ["S", "8f", 0.2282, 0.2105, 0.224]], "relaxed_in": "r²SCAN+rVV10", "starting_structure": "a measured one from the Crystallography Open Database"}, "values": {"refractive_index_at_long_wavelengths": 1.68, "electronic_permittivity": 2.81, "refractive_index_at_589_nm": 1.7, "refractive_index_at_589_nm_by_polarisation": {"at 33° from a": 1.69, "along b": 1.69, "at 50° from c": 1.73}, "birefringence_at_long_wavelengths": 0.043, "birefringence_at_589_nm": 0.043, "abbe_number": 38, "onset_of_direct_absorption_at_1_per_μm_eV": 5.28, "onset_above_band_gap_eV": 0.38, "onset_of_direct_absorption_at_10_per_μm_eV": 5.47, "direct_absorption_at_589_nm_per_μm": 0, "efficiency_of_an_ideal_solar_cell_0.5_μm_thick_by_direct_absorption_percent": 0.0}, "ground_state": {"method": "r²SCAN+rVV10", "program": "dft", "energy_above_hull_meV_per_atom": 113, "magnetic_order": "none"}, "notes_on_the_results": {"notes": ["Every transition is moved up by 0.90 eV, which makes the least direct gap 4.91 eV, as in HSE06. That is also its band gap, to within 0.02 eV.", "The transition across r²SCAN+rVV10's least direct gap, at the zone-boundary point k = (1, 0, 0), is forbidden or nearly so: its Kane energy 2|p|²/m is under 0.01 eV. The first transition at that point whose mean Kane energy is 1 eV or more lies 0.94 eV higher.", "Direct absorption that is under 1 per μm, but can still matter in a thick piece, begins at the least direct gap of 4.91 eV.", "Some polarisation reaches 1 per μm at 5.26 eV, and at 5.44 eV all of them do, a spread of 0.17 eV. The first polarisation lies along b and the last at 36° from a, 90° apart.", "Up to 12 eV, the mean ε₂, smoothed by 0.1 eV, has peaks of 3.9 at 5.9 eV, 1.7 at 6.7 eV and 3.1 at 11.4 eV."]}, "run_times": {"this_property": ["HSE06 single point with band energies (72 atoms, 9 k-points, bands at 5 k-points): 27 s on 16 vCPUs (AMD EPYC).", "r²SCAN+rVV10 single point with independent-particle optics (72 atoms, 30 k-points, 293 bands, k·p interpolation between the k-points): 55 s on 16 vCPUs (Intel Xeon).", "r²SCAN+rVV10 single point with independent-particle optics (72 atoms, 30 k-points, 1 k-point for the optics, 107 empty bands): 27 s on 16 vCPUs (AMD EPYC).", "Together these used 29 vCPU-minutes."]}}